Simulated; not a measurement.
{"formula": "CaSbF5", "space_group": "Cc", "property": "Mössbauer parameters", "of": {"nucleus": "121Sb"}, "method": {"name": "r²SCAN", "program": "dft", "known_error": "In our tests its isomer shifts missed 16 measured ones by 0.5 mm/s on average, and its quadrupole couplings missed 83 measured ones of various elements, three of them Sb's, by 10% in the median."}, "notes": ["The parameters are for atoms at rest. Velocities are for the γ ray of 37.13 keV. The coupling is eQVzz, for the ground level's tabulated quadrupole moment Q of −543 mb (Stone, IAEA, INDC(NDS)-0833, 2021).", "The isomer shift is against InSb, from the density at the nucleus by a straight line that is fitted to the measured shifts of 16 sites. In our tests that line put InSb itself at +0.47 mm/s, and not at zero. How well it ranks similar crystals hasn't been tested.", "Spin–orbit coupling is left out, which can move the gradients at and beside Sb. In our tests it moved some heavy elements' by next to nothing, and Bi's in Bi₂Se₃ by over half.", "The remaining notes are on the crystal's structure and ground state.", "The gap of a halide in r²SCAN is typically 25 to 35% too narrow, by our tests."], "values": {"sites": {"Sb": {"isomer_shift_mm_per_s": -6.99, "quadrupole_coupling_mm_per_s": 11.31, "Vzz_1e21_V_per_m2": -25.8, "asymmetry": 0.38, "Vzz_axis": "at 23° to its shortest bond (to F)"}}}, "structure": {"cell": {"a": 8.475, "b": 6.853, "c": 8.443, "beta": 108.55}, "sites": [["Ca", "4a", 0, 0.004, 0], ["Sb", "4a", 0.013, 0.4553, 0.7748], ["F", "4a", 0.0238, 0.1218, 0.7555], ["F", "4a", 0.2315, 0.4983, 0.9798], ["F", "4a", 0.2615, 0.0775, 0.1513], ["F", "4a", 0.4439, 0.1604, 0.4586], ["F", "4a", 0.4496, 0.2149, 0.8578]], "relaxed_in": "r²SCAN", "starting_structure": "a calculated one from the Materials Project"}, "ground_state": {"method": "r²SCAN", "program": "dft", "energy_above_hull_meV_per_atom": 61, "magnetic_order": "none"}, "notes_on_the_results": {"notes": ["By Löwdin's projections, Sb's valence shell holds 1.77 s and 1.48 p electrons, of which the p orbital along the axis of Vzz holds 0.63 electrons, and the two across it 0.42 each on average. These counts move charge from anions to cations, so they compare only between sites with like neighbours, and to about 0.03 electron. In our tests such counts followed large changes of a gradient, but not always those of about 10%. In a few test crystals an s electron was worth about −19 mm/s of shift, and a p electron +1.", "The remaining notes are on the crystal's structure and ground state.", "The crystal's relaxation began in space group P1 with 14 atoms in the primitive cell, and ended within 0.03 Å of the higher symmetry of space group Cc.", "Another structure of this formula, one from the Materials Project in space group Cmcm, lies 51 meV per atom below the crystal."]}, "run_times": {"this_property": ["r²SCAN single point with electric field gradients (14 atoms, 196 k-points): 14 s on 16 vCPUs (AMD EPYC).", "r²SCAN single point (14 atoms, 196 k-points): 20 s on 16 vCPUs (AMD EPYC).", "Together these used 9.1 vCPU-minutes."]}}